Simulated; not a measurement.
{"formula": "BaTiOF4", "space_group": "Pbcm", "property": "surface energy and band edges", "of": {"face": "(0 0 1)", "terminations": ["half a plane of OF2, with BaTiF2 at 1.34 Å beneath it as cut", "half a plane of OF2, with BaTiF2 at 1.34 Å beneath it as cut"]}, "method": {"name": "r²SCAN on a slab, with HSE06 for the band edges that are marked so", "program": "dft", "known_error": "In our tests on ten faces, ionisation energies were on average 0.4 eV off in HSE06 and 0.8 in r²SCAN, and up to 1.1 and 1.7 too low (MgO), and seven faces' affinities 0.3 and 0.4 eV off on average, and up to 0.9 and 1.2; the surface energy is untested."}, "notes": ["The band edges are the crystal's own, and leave out the face's states in the gap, which either side may hold.", "The cut leaves half of one plane on each side, and a face that ends in a whole plane can have very different values.", "The cut breaks 17.0 Ba–F (2.70 to 3.24 Å), 2.8 Ba–O (2.96 Å) and 2.8 Ti–O (1.85 Å) bonds per nm², for the two new faces together.", "The slab's two sides end in the same planes, but their atoms may lie differently, so its energy and stress are their means, and any pair of numbers has one for each.", "The slab is bare and stoichiometric. A learned potential (PET-OMat) chose its cut and starting positions, from which r²SCAN relaxed it, with its middle held. A reconstruction may have been missed.", "The remaining notes are on the crystal's structure and ground state.", "In a wide-gap oxide of Ti, V, Nb, Ta, Mo or W, the gap in r²SCAN is typically 0 to 15% below the measured edge of absorption, by our tests."], "caution": "Some of these results are doubtful; see the notes after them.", "values": {"mean_surface_energy_J_per_m2": 0.65, "ionisation_energy_eV": [8.4, 8.4], "electron_affinity_eV": [4.47, 4.47], "ionisation_energy_hse06_eV": [9.23, 9.23], "electron_affinity_hse06_eV": [4.04, 4.04], "filled_surface_states_above_valence_top_eV": 0.84, "empty_surface_states_below_conduction_bottom_eV": 0.11, "mean_tensile_surface_stress_averaged_over_directions_N_per_m": 0.6, "outer_atoms_move_out_from_slab_middle_A": [{"O": -0.18, "F": {"least": -2.39, "greatest": 0.0}}, {"F": {"least": -0.58, "greatest": 0.0}, "O": -0.18}]}, "structure": {"cell": {"a": 5.152, "b": 13.741, "c": 5.532}, "sites": [["Ba", "4d", 0.2415, 0.0932, 0.25], ["Ti", "4d", 0.186, 0.8232, 0.25], ["O", "4c", 0.9533, 0.25, 0], ["F", "4d", 0.1023, 0.4134, 0.25], ["F", "4d", 0.4905, 0.2647, 0.25], ["F", "8e", 0.3188, 0.5816, 0.5126]], "relaxed_in": "r²SCAN", "starting_structure": "a measured one from the Crystallography Open Database", "slab": {"atoms": 168, "thickness_A": 16.6, "surface_cell": {"a": 10.3, "b": 13.74, "gamma": 90.0}}}, "ground_state": {"method": "r²SCAN", "program": "dft", "energy_above_hull_meV_per_atom": 0, "magnetic_order": "none"}, "notes_on_the_results": {"notes": ["Relaxing moves F atoms by up to 3.0 Å, so the values are of a face that has rearranged, and may no longer end as it was cut."]}, "run_times": {"this_property": ["The learned potential PET-OMat, first guess at the structure, which DFT may not use (28 atoms): 11 s on 4 vCPUs (AMD EPYC).", "The learned potential PET-OMat, screening and relaxations of candidate slabs, 4 runs: from 2.9 min (at most 128 atoms, 1 face) to 13 min (at most 128 atoms, 13 faces) on 16 vCPUs (AMD EPYC), summing to 29 min.", "r²SCAN relaxation in a fixed cell, 6 runs (cell with vacuum): from 15 s (28 atoms, 12 k-points, 6 steps) to 4.0 min (168 atoms, 4 k-points, 9 steps) on 16 vCPUs (AMD EPYC), summing to 11 min.", "r²SCAN single point, 4 runs (28 atoms): from 13 s (9 k-points, cell with vacuum) to 31 s (16 k-points, cell with vacuum) on 4 vCPUs (AMD EPYC), summing to 98 s.", "r²SCAN single point, 8 runs: from 17 s (56 atoms, 20 k-points) to 99 s (140 atoms, 8 k-points, cell with vacuum) on 16 vCPUs (AMD EPYC), summing to 6.2 min.", "r²SCAN single point with band energies, 3 runs (cell with vacuum): from 46 s (56 atoms, 16 k-points, bands at 28 k-points) to 6.9 min (168 atoms, 4 k-points, bands at 14 k-points) on 16 vCPUs (AMD EPYC), summing to 11 min.", "r²SCAN single point with band energies (28 atoms, 18 k-points, bands at 1 k-point): 14 s on 4 vCPUs (AMD EPYC).", "HSE06 single point with band energies (28 atoms, 18 k-points, bands at 3 k-points): 29 s on 16 vCPUs (AMD EPYC).", "HSE06 single point, 3 runs (cell with vacuum): from 24 s (28 atoms, 9 k-points) to 2.7 min (112 atoms, 2 k-points) on 16 vCPUs (AMD EPYC), summing to 5.2 min.", "Together these used 17 vCPU-hours.", "These runs were for 3 cuts of its faces together."]}}